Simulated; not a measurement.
{"formula": "Yb5Fe4Al17Si6", "space_group": "P4/mmm", "property": "magnetic ground state among collinear orders", "method": {"name": "r²SCAN", "program": "dft", "known_error": "On metals of V to Ni other than oxides and halides in our tests, it told rightly whether a magnet has a net moment or is an antiferromagnet in 82 of 96, made strong magnets' net moments 14% too large on average, and gave moments to 13 of 22 that have no magnetic order. Its competing phases and elements may have used any of our builds. Put on one zero, their energies agreed within 0.13 meV per atom in nine of ten, but about one magnetic run in fifty ended in another state."}, "notes": ["The moments are spins alone, and a site's is that within a sphere whose radius is about 0.4 of its atom's shortest bond.", "A label such as Yb1 counts that element's sites, in the structure's order.", "The values with spin–orbit coupling rest on a further run, with no atom moved and the spins started along c. All the others leave it out.", "r²SCAN binds trivalent Yb too weakly, by about 0.6 eV for each Yb atom beyond its usual error, and divalent YbCl₂ by 0.4, in our tests against measurement. It also puts Yb's filled 4f levels too high, which narrows the gap of a compound of divalent Yb or closes it. r²SCAN puts the magnetic metals Cr, Fe and Co too low in energy beside many of their compounds, so one that has been made can seem unstable, most of all where that element is among its competing phases.", "Plain r²SCAN's moments in the antiferromagnetic metals that we tested were about right where the measured ones are large, but 1 to 2 μB too high where those are about 2 μB or less. Plain r²SCAN also gives moments, small or large, to many metals that have no magnetic order."], "values": {"magnetic_order": "antiferromagnetic", "kind_of_order_is_decided_in_this_method": false, "net_moment_μB_per_formula_unit": 0.0, "site_moments_μB": {"Yb1": [0.05, -0.05], "Fe": [0.59, -0.59]}, "with_spin_orbit": {"sizes_of_spin_moments_μB": {"Fe": 0.62}}, "without_it_on_the_same_k_points": {"sizes_of_spin_moments_μB": {"Fe": 0.63}}}, "structure": {"cell": {"a": 11.427, "c": 3.975}, "sites": [["Yb", "1a", 0, 0, 0], ["Yb", "4n", 0.2564, 0.5, 0], ["Fe", "4l", 0.2953, 0, 0], ["Al", "1d", 0.5, 0.5, 0.5], ["Al", "4j", 0.207, 0.207, 0], ["Al", "4k", 0.3326, 0.3326, 0.5], ["Al", "8q", 0.1138, 0.3713, 0.5], ["Si", "2f", 0, 0.5, 0], ["Si", "4m", 0.1796, 0, 0.5]], "relaxed_in": "r²SCAN", "starting_structure": "a calculated one from the Materials Project"}, "ground_state": {"method": "r²SCAN", "program": "dft", "energy_above_hull_meV_per_atom": 90}, "notes_on_the_results": {"notes": ["The magnetic order is undecided, since the lowest states are too close to rank with confidence. The values are for one of them. Spins are opposed in all of the Fe–Fe pairs at 3.97 Å and in none at 4.68 Å. The spins form alternating (001) layers, 4.0 Å apart.", "This is the lowest state found from seven collinear starts. With the two compared states relaxed and with the full k-points, this state lies 2.6 meV per Fe below the state without moments.", "Spin–orbit coupling takes the ground state's density of states at the Fermi level from 0.39 to 0.53 per eV per atom."]}}